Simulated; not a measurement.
{"formula": "Rb2AgAs3Se6", "space_group": "P2_1/c", "property": "point defect", "of": {"defect": "interstitial Se"}, "method": {"name": "HSE06 supercell at one k-point, with the atoms held where r²SCAN+rVV10 left them after a search in PBEsol, and corrected for its size", "program": "VASP 6.6.1, with our DFT code for the band gap and the permittivities, and pydefect 0.10.1 for the correction"}, "notes": ["Charges from 0 to −2 were calculated, in a supercell of 96 atoms whose images lie 14.9 Å apart. There, at one mean-value k-point, away from Γ, VASP relaxed nine defect structures with PBEsol, and then, with r²SCAN+rVV10, the best at each charge that the defect held. A relaxation stops, often at its first step in the second functional, once it is predicted to gain under 4 meV more in the first or 8 meV in the second, and that gain is counted. One that runs out of steps may have up to 50 meV left. The size correction (after Kumagai and Oba) uses a static permittivity of 8.1 to 10.9 by axis.", "Only its likeliest places were calculated, so a lower one may have been missed. Only the nearest neighbours are listed, so longer bonds may be left out.", "The remaining notes are on the crystal's structure and ground state.", "r²SCAN+rVV10 puts Cu's and Ag's filled d levels too high, so such a compound's gap is typically 0.6 to 1.1 eV too narrow, and can close."], "structure": {"cell": {"a": 12.712, "b": 7.702, "c": 18.233, "beta": 128.44}, "sites": [["Rb", "4e", 0.0799, 0.1105, 0.2328], ["Rb", "4e", 0.2763, 0.6299, 0.6104], ["Ag", "4e", 0.0285, 0.0057, 0.425], ["As", "4e", 0.2811, 0.0905, 0.6541], ["As", "4e", 0.3399, 0.5442, 0.3684], ["As", "4e", 0.3898, 0.1613, 0.5065], ["Se", "4e", 0.0858, 0.2358, 0.0505], ["Se", "4e", 0.1578, 0.6783, 0.231], ["Se", "4e", 0.2241, 0.1051, 0.9182], ["Se", "4e", 0.2531, 0.5832, 0.9567], ["Se", "4e", 0.3855, 0.2113, 0.8086], ["Se", "4e", 0.4567, 0.2354, 0.6606]], "relaxed_in": "r²SCAN+rVV10", "starting_structure": "a measured one from the Crystallography Open Database"}, "values": {"host_band_gap_eV": 2.14, "stable_charges": [0, -2], "further_charges_may_be_stable": true, "transition_levels": [{"charges": "0/-2", "above_valence_band_eV": 1.47, "below_conduction_band_eV": 0.67}]}, "ground_state": {"method": "r²SCAN+rVV10", "program": "our DFT code", "energy_above_hull_meV_per_atom": 0, "magnetic_order": "none"}, "notes_on_the_results": {"notes": ["VASP then ran HSE06 on three of the defect's structures and on the perfect cell, with the atoms held. Those are the states that were stable in r²SCAN or might become so, and the hybrid hasn't tested any other charge. The valence-band top is the perfect cell's highest level, moved by r²SCAN's step from its k-point to the true top, and the gap of 2.1 eV is HSE06's by our DFT code.", "As the Fermi level rises through the gap, the defect's charge goes from 0 to −2. (0/−2) lies 1.47 eV above the valence-band top and 0.67 eV below the conduction-band bottom. It takes more than one electron at once (negative U), and there the charge −1 lies 0.11 eV higher. No positive state was found to be stable in the gap.", "Counting from the valence-band top, the study from r²SCAN+rVV10's energies, in the same gap, has (0/−2) at 1.33 eV.", "At a charge of −2, it has 2 As at 2.37 to 2.75 Å, and one Se atom has moved 1.0 Å away from it. At a charge of 0, it has 2 Se at 2.46 to 2.73 Å and 1 As at 2.68 Å, and one Se atom has moved 0.8 Å away from it.", "No run was made at a positive charge, since the search stops where PBEsol shows no level of the defect's own for more holes, so such a state isn't ruled out."], "on_the_method": {"known_error": "This sort of defect wasn't checked systematically, but donors' levels deeper than 0.1 eV were 0.3 eV from measured ones on average, and anion vacancies' 0.5 eV."}}, "run_times": {"this_property": ["Our DFT code, r²SCAN single point, 2 runs (48 atoms): 16 s (12 k-points) and 36 s (32 k-points) on 16 vCPUs (Intel Xeon).", "Our DFT code, r²SCAN single point with band energies, 4 runs (48 atoms): from 36 s (18 k-points, bands at 4 k-points) to 1.9 min (12 k-points, bands at 43 k-points) on 16 vCPUs, summing to 4.4 min.", "Our DFT code, HSE06 single point with band energies (48 atoms, 4 k-points, bands at 3 k-points): 3.0 h on 32 vCPUs (Intel Xeon).", "Our DFT code, r²SCAN DFPT Γ-point phonons, permittivity and Born charges with their ground state (48 atoms, 12 k-points, further k-points of its own for the field's response): 9.8 min on 16 vCPUs (Intel Xeon).", "pydefect, finite-size charge corrections, 17 runs: 2 to 5 s each on 4 vCPUs, summing to 47 s.", "Its runs, timed or not, include those on the perfect crystal, and the semilocal search for the defect's structures."]}}